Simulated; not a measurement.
{"material": "amorphous SiO₂/largely crystalline HfO₂ with an oxide layer of 50% Po and 50% Th", "family": "dipole layers between amorphous silica and largely crystalline hafnia", "design": {"dopant": "Th", "codopant": "Po", "share": 50}, "added_cations_1e14_per_cm2": {"Po": 3.63, "Th": 3.63}, "method": "Learned potentials made this structure. NEP89 quenched the two films, and PET-MAD relaxed them, and then, with every mass set to 25 u, melted the middle of the stack at 5000 K, held it at 3200 K for 4.5 ps, cooled it to 1400 K in 9 ps and then to 100 K, and relaxed it. r²SCAN at 500 eV (PAW, Γ point, dipole correction) then relaxed it for up to 12 steps, towards 0.12 eV/Å. Atoms tagged 0 stayed where the potentials put them, and those tagged 2 moved as one body. The undoped stacks' and crystalline oxides' values were calculated beforehand in the DFT code, with the same PAW files. A threshold shift is the vacuum step of a blank, which is the same stack with a layer of HfO₂, less this stack's.", "check_against_measurements": "This method missed its check: for six elements, differences between mean shifts were 0.32 V off, where 0.25 was allowed and predicting no change gives 0.44. That supports a large change's direction, and not its size. The other quantities are unchecked. No measured shift was compared for Po. No measured shift was compared for Th.", "limits": "There is no silicon channel, gate metal or fixed charge, and the layer was put at the interface by hand. The potentials have no explicit long-range electrostatics. PET-MAD's energies favour large dipoles more than r²SCAN's do, so it probably exaggerates differences between layers. The slab's free faces can set its gap. The melt's height is fixed by an assumed volume for each oxide, which the added thickness mostly repeats.", "note": "This is one small glass. Its step scatters from glass to glass by 0.6 to 1.2 V, depending on the layer, so only the mean of many is a prediction. A state's shares are as the DFT code divides it among the atoms, and another division would give other shares.", "zero_of_the_shifts": "The blank only adds HfO₂ to HfO₂, which should shift nothing, yet its vacuum step lies 0.26 ± 0.05 V from that of the stack with no layer, for an unknown cause. So the zero of these shifts is unsure by about that much, and those from the blank were mostly more negative than the measured ones.", "threshold_shift_of_all_cells_V": {"mean": -0.834, "standard_error": 0.07, "cells": 127, "mean_from_the_stack_with_no_layer": -0.569}, "r2SCAN": {"vacuum_step_hafnia_less_silica_eV": -1.476, "slab_gap_eV": 3.023, "highest_filled_state_shares": {"Si": 0.0, "O": 0.95, "Hf": 0.05, "Th": 0.0, "Po": 0.0}, "lowest_empty_state_shares": {"Si": 0.01, "O": 0.5, "Hf": 0.03, "Th": 0.02, "Po": 0.43}, "threshold_shift_V": -0.376, "largest_force_left_eV_per_angstrom": 0.113, "dopants": {"Po": {"effective_coordination_number": 3.5, "oxygen_bond_angstrom": 2.077, "share_of_its_oxygens_on_Si": 0.4, "share_of_its_oxygens_on_Hf": 0.47}, "Th": {"effective_coordination_number": 4.89, "oxygen_bond_angstrom": 2.277, "share_of_its_oxygens_on_Si": 0.45, "share_of_its_oxygens_on_Hf": 0.4}}, "Si_O_Si_bridges": 41, "oxygens_on_one_Si": 14, "O_O_bonds": 0}, "structure_from_the_learned_potentials": {"cell_angstrom": [10.5, 10.5, 30.0], "elements": "Si Si Si O O O O O Si O O O O O O O O O Si O Si O O O Si O O O O O Si O Si O O Si Si O Si Si Si O O O Si O O O Si O O Si O Si Si O O O O O O O O Si O O O Si Si O Si Si Hf O O Hf Hf O Hf O O O O O O Hf O Hf O Hf Hf O O Hf Hf O O O O Hf O O Hf O O O O Hf Hf Hf O Hf O O O O O Hf O O O O O Hf O Hf Hf O Hf O O O Hf O Hf O O O O O Hf O O O Th O Th Po Th O O O O O O Th O O Po O O O Po O O O Po O", "tags": "101000110010010110110100101010110101100011110110011011010001100101011000122122212221121222221212122211121121112211112121112121221111222221211121111111111111111111111111", "positions_angstrom": [[4.279, 8.677, 11.312], [5.356, 6.507, 6.114], [5.467, 1.714, 9.5], [4.18, 5.397, 5.953], [1.628, 4.806, 5.881], [1.114, 8.47, 8.048], [4.685, 2.732, 10.477], [9.58, 1.594, 10.445], [8.049, 5.33, 6.326], [6.78, 2.412, 8.778], [7.437, 7.933, 14.374], [6.089, 2.103, 6.262], [2.906, 4.525, 8.177], [4.768, 6.301, 14.599], [0.042, 10.028, 6.249], [7.782, 10.42, 14.983], [3.759, 4.061, 15.126], [6.75, 5.894, 5.52], [3.139, 5.548, 9.422], [7.671, 9.996, 12.414], [1.043, 8.726, 6.456], [5.257, 8.199, 10.098], [2.514, 9.02, 5.896], [9.442, 9.755, 8.582], [0.404, 0.967, 9.81], [4.476, 9.098, 7.8], [3.282, 9.894, 10.928], [7.927, 3.803, 6.834], [1.302, 10.16, 12.717], [8.487, 1.21, 7.031], [10.24, 4.008, 14.036], [9.673, 8.93, 13.662], [0.017, 8.71, 9.206], [9.977, 5.247, 15.058], [3.513, 2.834, 6.24], [0.722, 8.748, 13.269], [8.115, 9.312, 13.845], [0.571, 7.324, 5.795], [4.574, 1.642, 6.613], [4.758, 7.742, 8.634], [5.145, 4.124, 11.19], [8.98, 2.926, 14.015], [6.038, 0.583, 10.564], [4.498, 4.331, 12.672], [0.358, 5.767, 6.234], [1.702, 1.493, 10.652], [0.636, 9.835, 10.205], [5.62, 6.753, 7.696], [9.351, 6.058, 8.76], [4.552, 5.239, 10.171], [9.027, 4.891, 9.785], [4.083, 9.208, 6.219], [2.016, 5.636, 10.617], [2.125, 6.512, 11.996], [9.804, 0.37, 7.453], [9.749, 7.383, 9.635], [4.896, 7.964, 5.495], [0.142, 5.61, 7.855], [4.504, 1.344, 8.218], [5.873, 1.238, 13.243], [10.37, 4.445, 12.502], [0.369, 1.413, 8.158], [4.37, 0.25, 5.795], [3.836, 5.144, 13.897], [9.456, 5.36, 5.499], [0.893, 7.533, 12.182], [3.315, 7.041, 8.8], [2.322, 0.441, 11.736], [6.197, 0.087, 12.121], [8.207, 6.273, 7.646], [3.06, 4.377, 6.554], [7.349, 2.369, 7.242], [6.509, 7.688, 19.12], [10.007, 5.291, 24.449], [6.51, 8.098, 24.504], [8.278, 10.244, 20.307], [1.261, 9.249, 24.073], [10.009, 0.041, 24.45], [8.258, 3.998, 24.078], [6.712, 4.144, 11.409], [1.259, 7.779, 22.683], [1.257, 5.255, 22.491], [3.008, 5.291, 24.445], [3.045, 3.836, 20.571], [9.975, 6.406, 20.776], [3.009, 1.415, 22.975], [1.252, 1.09, 18.884], [8.261, 9.248, 24.078], [6.506, 2.848, 24.505], [6.508, 1.412, 22.98], [1.258, 3.999, 24.073], [8.256, 2.528, 22.691], [4.743, 1.12, 18.941], [3.01, 6.665, 22.975], [8.265, 5.017, 20.311], [4.767, 0.004, 22.492], [6.534, 9.133, 20.632], [3.01, 8.101, 24.5], [4.764, 5.255, 22.493], [4.759, 3.999, 24.075], [2.746, 2.375, 16.979], [3.04, 6.39, 20.831], [1.292, 10.245, 20.38], [8.26, 7.778, 22.689], [6.583, 1.144, 20.796], [6.311, 7.429, 16.935], [8.258, 5.252, 22.495], [3.1, 7.624, 19.097], [10.038, 7.667, 19.055], [3.027, 2.32, 19.133], [4.761, 7.779, 22.687], [10.007, 1.413, 22.978], [3.018, 9.084, 20.575], [8.216, 3.548, 18.861], [6.22, 2.528, 16.858], [6.577, 6.408, 20.762], [8.258, 0.003, 22.495], [6.511, 2.368, 19.157], [6.508, 5.289, 24.452], [8.342, 6.293, 18.648], [1.324, 6.391, 18.887], [10.137, 7.864, 16.974], [1.257, 0.004, 22.491], [10.004, 2.454, 19.158], [10.012, 8.1, 24.501], [4.774, 10.212, 20.384], [4.762, 9.249, 24.076], [1.257, 2.528, 22.684], [1.296, 5.045, 20.382], [4.752, 6.285, 18.868], [6.48, 3.864, 20.596], [10.032, 3.9, 20.581], [6.51, 6.662, 22.979], [4.759, 2.53, 22.686], [10.008, 6.664, 22.977], [6.509, 0.039, 24.454], [3.01, 0.042, 24.444], [3.625, 10.303, 15.343], [3.007, 2.851, 24.499], [4.816, 8.83, 18.85], [4.754, 4.984, 20.4], [2.984, 1.116, 20.841], [10.009, 2.85, 24.502], [9.955, 1.153, 20.802], [8.514, 6.678, 15.989], [8.233, 8.794, 18.827], [8.505, 1.73, 15.923], [5.435, 4.439, 16.699], [1.347, 9.58, 16.465], [3.284, 7.837, 16.875], [1.044, 3.185, 14.639], [7.283, 4.782, 15.937], [1.503, 8.392, 14.62], [3.489, 7.418, 11.905], [2.398, 5.661, 13.365], [8.779, 3.428, 11.353], [1.373, 8.904, 18.7], [10.06, 9.135, 20.508], [1.439, 3.882, 16.562], [3.157, 1.425, 12.744], [4.781, 3.631, 18.742], [8.259, 1.089, 18.678], [4.873, 8.141, 15.618], [5.221, 9.313, 12.463], [10.268, 0.408, 16.073], [10.156, 2.932, 17.058], [4.175, 1.529, 14.473], [1.313, 3.637, 18.838]]}, "structure_after_r2SCAN": {"cell_angstrom": [10.5, 10.5, 30.0], "elements": "Si Si Si O O O O O Si O O O O O O O O O Si O Si O O O Si O O O O O Si O Si O O Si Si O Si Si Si O O O Si O O O Si O O Si O Si Si O O O O O O O O Si O O O Si Si O Si Si Hf O O Hf Hf O Hf O O O O O O Hf O Hf O Hf Hf O O Hf Hf O O O O Hf O O Hf O O O O Hf Hf Hf O Hf O O O O O Hf O O O O O Hf O Hf Hf O Hf O O O Hf O Hf O O O O O Hf O O O Th O Th Po Th O O O O O O Th O O Po O O O Po O O O Po O", "tags": "101000110010010110110100101010110101100011110110011011010001100101011000122122212221121222221212122211121121112211112121112121221111222221211121111111111111111111111111", "positions_angstrom": [[4.363, 8.693, 11.276], [5.356, 6.507, 6.114], [5.477, 1.715, 9.482], [4.18, 5.397, 5.953], [1.628, 4.806, 5.881], [1.114, 8.47, 8.048], [4.737, 2.741, 10.48], [9.626, 1.605, 10.475], [8.049, 5.33, 6.326], [6.78, 2.412, 8.778], [7.523, 7.947, 14.183], [6.089, 2.103, 6.262], [2.906, 4.525, 8.177], [5.044, 6.57, 14.3], [0.042, 10.028, 6.249], [7.977, 10.397, 14.867], [4.14, 4.342, 15.097], [6.75, 5.894, 5.52], [3.215, 5.533, 9.403], [7.785, 10.0, 12.283], [1.043, 8.726, 6.456], [5.329, 8.201, 10.067], [2.514, 9.02, 5.896], [9.442, 9.755, 8.582], [0.424, 0.97, 9.793], [4.476, 9.098, 7.8], [3.338, 9.876, 10.871], [7.927, 3.803, 6.834], [1.341, 10.213, 12.638], [8.487, 1.21, 7.031], [10.628, 4.009, 13.91], [9.79, 8.817, 13.575], [0.017, 8.71, 9.206], [10.415, 5.205, 15.008], [3.513, 2.834, 6.24], [0.851, 8.752, 13.14], [8.249, 9.317, 13.699], [0.571, 7.324, 5.795], [4.574, 1.642, 6.613], [4.758, 7.742, 8.634], [5.254, 4.149, 11.115], [9.383, 2.912, 13.93], [6.057, 0.554, 10.497], [4.611, 4.416, 12.589], [0.358, 5.767, 6.234], [1.761, 1.492, 10.569], [0.643, 9.837, 10.197], [5.62, 6.753, 7.696], [9.351, 6.058, 8.76], [4.679, 5.243, 10.064], [9.044, 4.882, 9.777], [4.083, 9.208, 6.219], [2.147, 5.568, 10.638], [2.233, 6.508, 11.967], [9.804, 0.37, 7.453], [9.744, 7.384, 9.635], [4.896, 7.964, 5.495], [0.142, 5.61, 7.855], [4.504, 1.344, 8.218], [6.012, 1.274, 13.144], [10.601, 4.544, 12.401], [0.369, 1.413, 8.158], [4.37, 0.25, 5.795], [4.085, 5.346, 13.799], [9.456, 5.36, 5.499], [0.992, 7.539, 12.051], [3.315, 7.041, 8.8], [2.392, 0.452, 11.646], [6.296, 0.098, 12.043], [8.207, 6.273, 7.646], [3.06, 4.377, 6.554], [7.349, 2.369, 7.242], [7.007, 7.768, 18.876], [10.52, 5.368, 24.184], [7.023, 8.174, 24.239], [8.773, 10.312, 20.054], [1.773, 9.326, 23.808], [10.522, 0.118, 24.185], [8.77, 4.075, 23.813], [6.816, 4.124, 11.368], [1.772, 7.856, 22.418], [1.77, 5.331, 22.226], [3.52, 5.368, 24.18], [3.542, 3.906, 20.31], [10.476, 6.475, 20.508], [3.522, 1.492, 22.71], [1.754, 1.145, 18.623], [8.773, 9.325, 23.813], [7.018, 2.925, 24.24], [7.02, 1.489, 22.715], [1.771, 4.076, 23.808], [8.769, 2.604, 22.426], [5.243, 1.196, 18.673], [3.522, 6.742, 22.71], [8.762, 5.091, 20.062], [5.28, 0.081, 22.227], [7.032, 9.207, 20.379], [3.522, 8.178, 24.235], [5.277, 5.332, 22.228], [5.272, 4.075, 23.81], [3.21, 2.474, 16.725], [3.547, 6.461, 20.558], [1.791, 10.307, 20.127], [8.772, 7.855, 22.424], [7.092, 1.219, 20.527], [6.79, 7.514, 16.714], [8.77, 5.328, 22.23], [3.594, 7.696, 18.824], [10.53, 7.734, 18.816], [3.518, 2.39, 18.869], [5.274, 7.856, 22.422], [10.519, 1.489, 22.712], [3.521, 9.156, 20.31], [8.721, 3.625, 18.621], [6.736, 2.656, 16.631], [7.076, 6.479, 20.503], [8.77, 0.079, 22.23], [7.002, 2.458, 18.912], [7.021, 5.366, 24.187], [8.816, 6.359, 18.375], [1.825, 6.433, 18.609], [10.595, 7.9, 16.756], [1.77, 0.081, 22.226], [10.509, 2.531, 18.937], [10.524, 8.177, 24.236], [5.271, 10.288, 20.12], [5.275, 9.326, 23.81], [1.769, 2.604, 22.418], [1.796, 5.116, 20.127], [5.256, 6.345, 18.593], [6.978, 3.939, 20.346], [10.528, 3.977, 20.348], [7.023, 6.739, 22.714], [5.272, 2.606, 22.42], [10.52, 6.74, 22.711], [7.022, 0.116, 24.188], [3.523, 0.118, 24.178], [3.904, 10.418, 15.129], [3.519, 2.928, 24.234], [5.318, 8.911, 18.587], [5.246, 5.06, 20.148], [3.49, 1.188, 20.569], [10.522, 2.927, 24.237], [10.452, 1.221, 20.537], [8.948, 6.778, 15.762], [8.729, 8.873, 18.575], [8.937, 1.648, 15.832], [5.908, 4.542, 16.496], [1.815, 9.588, 16.236], [3.74, 7.92, 16.643], [1.502, 3.226, 14.422], [7.623, 4.983, 15.567], [1.726, 8.377, 14.419], [3.587, 7.42, 11.844], [2.567, 5.747, 13.38], [8.908, 3.471, 11.386], [1.845, 8.952, 18.478], [10.549, 9.207, 20.263], [1.85, 3.946, 16.334], [3.276, 1.414, 12.615], [5.275, 3.708, 18.501], [8.751, 1.156, 18.4], [5.379, 8.261, 15.413], [5.308, 9.342, 12.427], [10.651, 0.338, 15.794], [10.64, 2.909, 16.836], [4.304, 1.664, 14.277], [1.788, 3.697, 18.604]]}, "run_times": ["melt and quench of 2 cells with the learned potential PET-MAD, 64 runs (168 atoms): 4,283 to 6,099 s each on 4 vCPUs (AMD EPYC).", "r²SCAN relaxation, 128 runs (168 atoms): 510 to 3,477 s each on 16 vCPUs (AMD EPYC, Intel Xeon).", "HSE06 single point, 4 runs (168 atoms): 760 to 1,526 s each on 16 vCPUs (AMD EPYC, Intel Xeon)."]}